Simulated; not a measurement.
{"formula": "Hf3Co2Zn3", "space_group": "P-62m", "property": "electric field gradients and quadrupole couplings", "method": {"name": "r²SCAN", "program": "dft", "known_error": "In our tests on 74 crystals, none a known magnet or with a U, 83 quadrupole couplings lay typically 10% from the measured ones, but small ones can be far off, and in four salts with nearly degenerate d orbitals Fe's Mössbauer splittings were mostly 1.6 to 3 times too large."}, "notes": ["The gradients are for atoms at rest. Vzz is the tensor's principal value of largest size. A coupling is the size of eQVzz/h, for the isotope's tabulated quadrupole moment Q (Stone, IAEA, INDC(NDS)-0833, 2021).", "Spin–orbit coupling is left out, which can move the gradients at and beside Hf. In our tests it moved some heavy elements' by next to nothing, and Bi's in Bi₂Se₃ by over half.", "The gradients are those of the magnetic state, whose order, uneven filling of the orbitals or slight distortion can give a site a gradient or an asymmetry that the structure's symmetry forbids. Where it makes a site's atoms differ, the largest is given. An NQR line leaves out the hyperfine field of that order, which would split it.", "The remaining notes are on the crystal's structure and ground state.", "r²SCAN puts the magnetic metals Cr, Fe and Co too low in energy beside many of their compounds, so one that has been made can seem unstable, most of all where that element is among its competing phases.", "r²SCAN can give a metal moments that are too large, or that the real one lacks, and can choose the wrong order."], "caution": "Some of these results are doubtful; see the notes after them.", "values": {"sites": {"Hf": {"Vzz_1e21_V_per_m2": 21.5, "asymmetry": 0.4, "isotope": "177Hf", "quadrupole_coupling_size_MHz": 1755, "highest_NQR_line_MHz": 370}, "Co": {"Vzz_1e21_V_per_m2": 6.42, "asymmetry": 0.0, "Vzz_axis": "along c", "isotope": "59Co", "quadrupole_coupling_size_MHz": 65.2, "highest_NQR_line_MHz": 14.0}, "Zn": {"Vzz_1e21_V_per_m2": -4.61, "asymmetry": 0.87, "isotope": "67Zn", "quadrupole_coupling_size_MHz": 13.6, "highest_NQR_line_MHz": 3.67}}}, "structure": {"cell": {"a": 6.844, "c": 3.185}, "sites": [["Hf", "3f", 0.4229, 0, 0], ["Co", "2d", "1/3", "2/3", 0.5], ["Zn", "3g", 0.7733, 0, 0.5]], "relaxed_in": "r²SCAN", "starting_structure": "a calculated one from the Alexandria database"}, "ground_state": {"method": "r²SCAN", "program": "dft", "energy_above_hull_meV_per_atom": 55, "magnetic_order": "antiferromagnetic"}, "notes_on_the_results": {"notes": ["By Löwdin's projections, Co's d orbitals hold 7.93 electrons, and dxy + dx²−y² − (dxz + dyz)/2 − dz² is +0.13, with z along the axis of Vzz. These counts move charge from anions to cations, so they compare only between sites with like neighbours, and to about 0.03 electron. A positive imbalance makes Vzz more positive, but uneven p orbitals, which aren't counted, often outweigh it.", "At Hf and Zn, a coarser mesh of k-points may change the gradient by up to a quarter, or by 0.04 × 10²¹ V/m² where it is small.", "Where the asymmetry is near 1, Vzz's sign and axis say little."]}, "run_times": {"this_property": ["r²SCAN single point with electric field gradients, 2 runs (8 atoms, spin-polarised): 2.8 min (2,000 k-points) and 5.4 min (3,744 k-points) on 16 vCPUs (AMD EPYC).", "r²SCAN single point (8 atoms, 1,024 k-points, spin-polarised): 1.9 min on 16 vCPUs (AMD EPYC).", "Together these used 2.7 vCPU-hours."]}}